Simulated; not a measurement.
{"formula": "Na4AgPd3O8", "space_group": "C2/m", "property": "altermagnetism and spin splitting", "method": {"name": "r²SCAN", "program": "dft", "known_error": "Its classing of a given order agreed with a second analysis for all 137 antiferromagnets in our tests, so it is as sure as the calculated order and structure."}, "notes": ["The remaining notes are on the crystal's structure and ground state.", "r²SCAN can choose the wrong magnetic order, or give one to a crystal that really has none."], "caution": "The crystal's structure or ground state is in some doubt; see the notes after the results.", "values": {"is_altermagnet": false, "largest_spin_moment_within_a_sphere_μB": 0.39}, "structure": {"cell": {"a": 11.608, "b": 6.087, "c": 6.059, "beta": 116.93}, "sites": [["Na", "2a", 0, 0, 0], ["Na", "2b", 0, 0.5, 0], ["Na", "4f", 0.25, 0.25, 0.5], ["Ag", "2c", 0, 0, 0.5], ["Pd", "2d", 0, 0.5, 0.5], ["Pd", "4e", 0.25, 0.25, 0], ["O", "4i", 0.2162, 0, 0.1839], ["O", "4i", 0.272, 0, 0.8017], ["O", "8j", 0.0576, 0.263, 0.7634]], "relaxed_in": "r²SCAN", "starting_structure": "a calculated one from the Alexandria database"}, "ground_state": {"method": "r²SCAN", "program": "dft", "energy_above_hull_meV_per_atom": 39, "magnetic_order": "antiferromagnetic"}, "notes_on_the_results": {"notes": ["In the calculated order, spins are opposed in all of the Ag–Ag pairs at 6.06 Å and in all at 6.09 Å. The real crystal's pattern can be another.", "It isn't an altermagnet, since a translation takes one spin's atoms to the other's, which makes the two spins' bands the same at every k-point. None of the orders that were searched is one.", "The remaining notes are on the crystal's structure and ground state.", "Without a U, the gap in r²SCAN of a compound with moments on an open d shell can be several times too narrow."]}}